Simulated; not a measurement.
{"formula": "VF3", "space_group": "C2/c", "property": "Bader charges", "method": {"name": "r²SCAN+U (U = 1 eV on V), with Bader's analysis of the density", "program": "our DFT code", "known_error": "In our tests on over 100 crystals, our DFT code's and VASP's mean charges of an element differed by 0.01 e in the median, and by about 0.3 e at most, in perchlorates, where our DFT code's match a calculation with all the electrons."}, "notes": ["A Bader charge is not an oxidation state: in a salt it's usually smaller, and in an alloy it also counts how the atoms share the space.", "Our own script averages the atoms' charges, and gives any maximum of the density on a bond between two like atoms of a non-metal or metalloid to those atoms.", "The remaining notes are on the crystal's structure and ground state.", "The crystal's structure is within 0.1 Å of space group R-3c.", "In our tests on five chlorides and bromides, the gap in r²SCAN with a U was up to 1.5 eV too narrow. We have tested no fluoride, whose gap may be several eV too narrow.", "r²SCAN+U can choose the wrong magnetic order, or give one to a crystal that really has none."], "structure": {"cell": {"a": 8.758, "b": 5.115, "c": 5.327, "beta": 122.7}, "sites": [["V", "4c", 0.25, 0.25, 0], ["F", "4e", 0, 0.636, 0.25], ["F", "8f", 0.1936, 0.0658, 0.2527]], "relaxed_in": "r²SCAN+U (U = 1 eV on V)", "starting_structure": "a calculated one from the Materials Project"}, "values": {"mean_charges_e": {"V": 2.17, "F": -0.72}, "mean_basin_volumes_Å3": {"V": 7.8, "F": 14.1}}, "ground_state": {"method": "r²SCAN+U", "program": "our DFT code", "energy_above_hull_meV_per_atom": 0, "magnetic_order": "ferromagnetic"}, "run_times": {"this_property": ["Our DFT code, r²SCAN+U single point with Bader charges (8 atoms, 384 k-points, spin-polarised): 15 s on 16 vCPUs (AMD EPYC)."]}}